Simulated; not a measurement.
{"formula": "Ca4ErO(BO3)3", "space_group": "Cm", "property": "band gap", "method": {"name": "HSE06, without phonons or spin–orbit coupling", "program": "our DFT code"}, "notes": ["Real 4f levels can lie within the gap, and absorb light below it.", "The remaining notes are on the crystal's structure and ground state.", "Er is calculated as trivalent, with its 4f electrons held in the core, so their moment and levels are left out. Its PAW file is pslibrary's, regenerated with an added f projector that was set by agreement with VASP."], "structure": {"cell": {"a": 8.044, "b": 15.951, "c": 3.504, "beta": 101.15}, "sites": [["Ca", "4b", 0, 0.1117, 0], ["Ca", "4b", 0.119, 0.3169, 0.3228], ["Er", "2a", 0.3625, 0, 0.6764], ["B", "2a", 0.7299, 0, 0.3714], ["B", "4b", 0.3074, 0.1934, 0.7531], ["O", "2a", 0.1926, 0, 0.0981], ["O", "2a", 0.5552, 0, 0.2749], ["O", "4b", 0.1478, 0.1735, 0.5567], ["O", "4b", 0.3165, 0.4253, 0.4196], ["O", "4b", 0.3315, 0.2677, 0.9534], ["O", "4b", 0.4421, 0.1394, 0.746]], "relaxed_in": "r²SCAN", "starting_structure": "a calculated one from the Materials Project"}, "values": {"band_gap_eV": 6.25, "gap_type": "direct", "valence_top_at": "Γ", "conduction_bottom_at": "Γ", "least_direct_gap_eV": 6.25}, "ground_state": {"method": "r²SCAN", "program": "our DFT code", "energy_above_hull_meV_per_atom": 6, "band_gap_eV": 5.14, "magnetic_order_without_4f_moments": "none"}, "notes_on_the_results": {"on_the_method": {"known_error": "In our tests on 19 crystals other than halides to which it gave over 6 eV, HSE06 missed the measured gap, mostly an edge of absorption, by 0.65 eV on average, and was usually too narrow."}}, "run_times": {"this_property": ["Our DFT code, HSE06 single point with band energies (18 atoms, 24 k-points, bands at 3 k-points): 75 s on 16 vCPUs (Intel Xeon)."]}}